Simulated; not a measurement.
{"formula": "Pt4Ag2Au5", "space_group": "P-1", "property": "electric field gradients and quadrupole couplings", "method": {"name": "r²SCAN", "program": "dft", "known_error": "These runs use's own PAW data, which differ from the ground state's."}, "notes": ["The gradients are for atoms at rest. Vzz is the tensor's principal value of largest size. A coupling is the size of eQVzz/h, for the isotope's tabulated quadrupole moment Q (Stone, IAEA, INDC(NDS)-0833, 2021). A site's number counts its element's sites in the structure's order.", "Spin–orbit coupling is left out, which can move the gradients at and beside Pt and Au. In our tests it moved some heavy elements' by next to nothing, and Bi's in Bi₂Se₃ by over half."], "caution": "Some of these results are doubtful; see the notes after them.", "values": {"sites": {"Pt1": {"Vzz_1e21_V_per_m2": 1.51, "asymmetry": 0.3}, "Pt2": {"Vzz_1e21_V_per_m2": -4.22, "asymmetry": 0.68}, "Ag": {"Vzz_1e21_V_per_m2": -3.18, "asymmetry": 0.75}, "Au1": {"Vzz_1e21_V_per_m2": -10.3, "asymmetry": 0.29, "Vzz_axis": "at 27° to its shortest bond (to Pt)", "isotope": "197Au", "quadrupole_coupling_size_MHz": 136, "highest_NQR_line_MHz": 68.8}, "Au2": {"Vzz_1e21_V_per_m2": 4.1, "asymmetry": 0.81, "Vzz_axis": "along a", "isotope": "197Au", "quadrupole_coupling_size_MHz": 54.2, "highest_NQR_line_MHz": 29.9}, "Au3": {"Vzz_1e21_V_per_m2": 3.69, "asymmetry": 0.99, "isotope": "197Au", "quadrupole_coupling_size_MHz": 48.8, "highest_NQR_line_MHz": 28.1}}}, "structure": {"cell": {"a": 4.893, "b": 5.037, "c": 7.551, "alpha": 90.36, "beta": 96.03, "gamma": 99.67}, "sites": [["Pt", "2i", 0.1847, 0.3645, 0.7394], ["Pt", "2i", 0.2701, 0.5415, 0.0857], ["Ag", "2i", 0.4563, 0.9068, 0.8169], ["Au", "1a", 0, 0, 0], ["Au", "2i", 0.0878, 0.1848, 0.3693], ["Au", "2i", 0.3618, 0.7215, 0.4451]], "relaxed_in": "r²SCAN", "starting_structure": "a calculated one from the Alexandria database"}, "ground_state": {"method": "r²SCAN", "program": "dft", "energy_above_hull_meV_per_atom": 21, "magnetic_order": "none"}, "notes_on_the_results": {"notes": ["By Löwdin's projections in the DFT code, Au1's d orbitals hold 9.75 electrons, and dxy + dx²−y² − (dxz + dyz)/2 − dz² is +0.03, with z along the axis of Vzz; Au2's d orbitals hold 9.75 electrons, and dxy + dx²−y² − (dxz + dyz)/2 − dz² is −0.01, with z along the axis of Vzz; Au3's d orbitals hold 9.74 electrons, and dxy + dx²−y² − (dxz + dyz)/2 − dz² is −0.02, with z along the axis of Vzz. These counts move charge from anions to cations, so they compare only between sites with like neighbours, and to about 0.03 electron. A positive imbalance makes Vzz more positive, but uneven p orbitals, which aren't counted, often outweigh it.", "The gradient at Pt1 and Pt2 is what is left of large parts that cancel.", "The gradient at Au1, Au2 and Au3 is less sure than the known error says. Those of linear gold(I) were 11 to 38% too small, and those of square-planar gold(III) up to 1.9 mm/s off, most of all where the measured one is near zero.", "At Pt1, Pt2 and Ag, a coarser mesh of k-points may change the gradient by up to a quarter, or by 0.04 × 10²¹ V/m² where it is small.", "We haven't compared a gradient at Pt1 and Pt2 with measurement, so the known error doesn't cover it.", "Where the asymmetry is near 1, Vzz's sign and axis say little."]}, "run_times": {"this_property": ["r²SCAN single point with electric field gradients (11 atoms, 1,100 k-points): 57 s on 16 vCPUs (Intel Xeon).", "r²SCAN single point with electric field gradients on a coarser k-mesh as a check (11 atoms, 540 k-points): 51 s on 16 vCPUs (Intel Xeon).", "r²SCAN single point (11 atoms, 540 k-points): 58 s on 16 vCPUs (Intel Xeon).", "Together these used 44 vCPU-minutes."]}}